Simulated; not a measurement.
{"formula": "Na2CoCl4", "space_group": "Pnma", "property": "band gap", "method": {"name": "HSE06, without phonons or spin–orbit coupling", "program": "dft", "known_error": "In our tests on 44 magnetic insulators of 3d metals, HSE06 missed the measured gap, mostly an edge of absorption, by 0.7 eV on average, and was usually too wide."}, "notes": ["Excitations within a partly filled d shell can absorb light far below this gap.", "The remaining notes are on the crystal's structure and ground state.", "r²SCAN+U can choose the wrong magnetic order, or give one to a crystal that really has none."], "caution": "The crystal's structure or ground state is in some doubt; see the notes after the results.", "values": {"band_gap_eV": 4.71, "gap_type": "direct", "valence_top_at": "Γ", "conduction_bottom_at": "Γ", "least_direct_gap_eV": 4.71, "sizes_of_the_largest_moments_within_atomic_spheres_μB": {"Co": 2.6}}, "structure": {"cell": {"a": 13.681, "b": 8.031, "c": 6.403}, "sites": [["Na", "4a", 0, 0, 0], ["Na", "4c", 0.2308, 0.25, 0.4912], ["Co", "4c", 0.4089, 0.25, 0.9102], ["Cl", "4c", 0.0631, 0.25, 0.7321], ["Cl", "4c", 0.4089, 0.25, 0.2646], ["Cl", "8d", 0.1658, 0.5247, 0.2598]], "relaxed_in": "r²SCAN+U (U = 2.3 eV on Co)", "starting_structure": "a calculated one from the Materials Project"}, "ground_state": {"method": "r²SCAN+U", "program": "dft", "energy_above_hull_meV_per_atom": 6, "band_gap_eV": 3.68, "magnetic_order": "antiferromagnetic", "kind_of_order_is_decided_in_this_method": false}, "notes_on_the_results": {"notes": ["The remaining notes are on the crystal's structure and ground state.", "The magnetic order is undecided, since the lowest states are too close to rank with confidence.", "The gap depends on the order: in r²SCAN+U and on the same k-points, another state, with a net moment of 3.0 μB per formula unit, has a gap that is 0.11 eV narrower."]}, "run_times": {"this_property": ["HSE06 single point with band energies (28 atoms, 8 k-points, bands at 4 k-points, spin-polarised): 2.3 min on 16 vCPUs (AMD EPYC)."]}}